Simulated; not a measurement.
{"material": "amorphous SiO₂/largely crystalline HfO₂ with an oxide layer of 75% V and 25% Ca", "family": "dipole layers between amorphous silica and largely crystalline hafnia", "design": {"dopant": "Ca", "codopant": "V", "share": 75}, "added_cations_1e14_per_cm2": {"Ca": 1.81, "V": 5.44}, "method": "Learned potentials made this structure. NEP89 quenched the two films, and PET-MAD relaxed them, and then, with every mass set to 25 u, melted the middle of the stack at 5000 K, held it at 3200 K for 4.5 ps, cooled it to 1400 K in 9 ps and then to 100 K, and relaxed it. r²SCAN at 500 eV (PAW, Γ point, dipole correction) then relaxed it for up to 12 steps, towards 0.12 eV/Å. Atoms tagged 0 stayed where the potentials put them, and those tagged 2 moved as one body. The undoped stacks' and crystalline oxides' values were calculated beforehand in the DFT code, with the same PAW files. A threshold shift is the vacuum step of a blank, which is the same stack with a layer of HfO₂, less this stack's.", "check_against_measurements": "This method missed its check: for six elements, differences between mean shifts were 0.32 V off, where 0.25 was allowed and predicting no change gives 0.44. That supports a large change's direction, and not its size. The other quantities are unchecked. No measured shift was compared for Ca. No measured shift was compared for V.", "limits": "There is no silicon channel, gate metal or fixed charge, and the layer was put at the interface by hand. The potentials have no explicit long-range electrostatics. PET-MAD's energies favour large dipoles more than r²SCAN's do, so it probably exaggerates differences between layers. The slab's free faces can set its gap. The melt's height is fixed by an assumed volume for each oxide, which the added thickness mostly repeats.", "note": "This is one small glass. Its step scatters from glass to glass by 0.6 to 1.2 V, depending on the layer, so only the mean of many is a prediction. A state's shares are as the DFT code divides it among the atoms, and another division would give other shares.", "zero_of_the_shifts": "The blank only adds HfO₂ to HfO₂, which should shift nothing, yet its vacuum step lies 0.26 ± 0.05 V from that of the stack with no layer, for an unknown cause. So the zero of these shifts is unsure by about that much, and those from the blank were mostly more negative than the measured ones.", "threshold_shift_of_all_cells_V": {"mean": -0.392, "standard_error": 0.072, "cells": 125, "mean_from_the_stack_with_no_layer": -0.116}, "r2SCAN": {"vacuum_step_hafnia_less_silica_eV": -1.837, "slab_gap_eV": 1.535, "highest_filled_state_shares": {"O": 0.94, "Si": 0.04, "Hf": 0.0, "Ca": 0.02, "V": 0.0}, "lowest_empty_state_shares": {"O": 0.21, "Si": 0.0, "Hf": 0.03, "Ca": 0.0, "V": 0.75}, "threshold_shift_V": 0.571, "largest_force_left_eV_per_angstrom": 0.056, "dopants": {"Ca": {"effective_coordination_number": 4.89, "oxygen_bond_angstrom": 2.388, "share_of_its_oxygens_on_Si": 0.27, "share_of_its_oxygens_on_Hf": 0.55}, "V": {"effective_coordination_number": 4.22, "oxygen_bond_angstrom": 1.745, "share_of_its_oxygens_on_Si": 0.17, "share_of_its_oxygens_on_Hf": 0.58}}, "Si_O_Si_bridges": 43, "oxygens_on_one_Si": 10, "O_O_bonds": 0}, "structure_from_the_learned_potentials": {"cell_angstrom": [10.5, 10.5, 30.0], "elements": "O O Si O O O O O O Si Si O Si Si Si O O O Si O O O Si O O O Si Si O O Si O O O Si O Si O O Si O O O O O Si O Si O Si Si O O Si Si Si O O O O O Si O O O O Si Si O O O O Hf O O Hf Hf O O Hf O O O Hf O O O O O O O O O Hf O O O Hf Hf O O Hf O Hf O O Hf O Hf O Hf O O O Hf O Hf Hf O O O O O Hf Hf O Hf Hf Hf Hf O O O O O O Hf O O O O Hf O O O O Ca O O O O Ca O O O O V O O O O V O O V V O V V", "tags": "0111101110000010111110111110000101101110001000100110001101101110110101012112212111112221121122221122211112222121211112222211211211111122112222221111111111111111111111111", "positions_angstrom": [[4.499, 5.243, 8.163], [1.781, 2.225, 9.827], [5.546, 3.864, 12.153], [5.493, 8.432, 17.065], [5.5, 9.894, 13.815], [5.368, 9.921, 7.993], [6.726, 4.765, 12.754], [7.694, 0.107, 11.522], [9.855, 9.067, 11.719], [0.792, 3.009, 8.814], [7.914, 2.068, 6.539], [8.447, 5.785, 8.673], [2.76, 0.124, 5.799], [0.438, 2.083, 6.029], [7.775, 6.678, 9.868], [2.792, 8.955, 5.386], [9.212, 3.936, 12.286], [8.062, 8.3, 10.01], [8.296, 5.256, 12.625], [8.363, 6.072, 11.217], [6.943, 5.686, 18.88], [0.823, 3.657, 5.644], [3.447, 8.085, 10.856], [5.833, 0.989, 9.978], [7.305, 8.352, 12.577], [7.866, 2.501, 10.518], [1.328, 1.662, 11.286], [3.788, 9.513, 8.187], [1.086, 4.467, 8.095], [6.609, 2.054, 5.534], [2.963, 7.455, 6.216], [6.174, 6.572, 9.7], [4.731, 3.863, 5.909], [5.98, 2.274, 12.21], [4.84, 5.661, 9.698], [4.02, 1.155, 5.381], [3.08, 2.907, 13.444], [1.949, 8.104, 11.518], [4.645, 8.271, 11.941], [8.201, 5.135, 7.216], [9.337, 1.757, 5.786], [6.716, 5.608, 6.647], [1.652, 0.11, 11.553], [8.079, 3.522, 7.244], [2.84, 0.066, 7.418], [6.01, 0.874, 8.409], [5.104, 4.363, 10.652], [5.057, 2.26, 6.067], [9.622, 5.495, 6.446], [9.318, 2.959, 11.027], [6.848, 1.426, 11.14], [3.342, 8.028, 7.694], [1.396, 0.926, 5.339], [5.08, 5.308, 6.634], [0.934, 9.246, 12.063], [7.929, 5.919, 17.551], [7.493, 1.018, 7.73], [3.664, 1.462, 13.792], [4.229, 3.975, 13.091], [1.676, 6.366, 6.233], [3.633, 6.594, 10.245], [5.751, 8.494, 13.096], [10.008, 3.479, 9.67], [4.261, 6.503, 5.836], [3.544, 9.316, 9.79], [6.929, 6.158, 16.273], [0.707, 5.04, 6.583], [8.249, 9.081, 11.437], [0.707, 1.94, 7.611], [2.035, 2.717, 12.254], [5.08, 1.998, 7.68], [10.223, 1.7, 11.49], [9.052, 4.673, 23.122], [5.543, 10.236, 20.953], [2.198, 3.469, 14.693], [3.8, 2.086, 24.228], [7.3, 2.087, 24.23], [8.132, 1.927, 16.539], [5.549, 6.035, 24.602], [5.358, 9.082, 19.076], [2.098, 10.105, 21.063], [5.546, 5.091, 20.969], [9.154, 7.426, 20.629], [9.337, 8.764, 19.043], [0.296, 8.81, 22.846], [9.053, 3.231, 24.652], [3.8, 8.809, 22.843], [8.782, 10.175, 15.095], [5.569, 2.324, 20.841], [3.804, 6.087, 22.644], [6.37, 0.514, 18.69], [0.509, 4.988, 19.059], [7.294, 8.808, 22.844], [9.045, 9.922, 23.129], [7.298, 6.089, 22.644], [9.046, 0.787, 24.602], [3.832, 2.528, 19.094], [0.341, 6.296, 20.553], [5.548, 9.925, 23.132], [7.304, 3.559, 22.836], [2.049, 3.228, 24.645], [0.261, 1.003, 20.521], [7.287, 8.462, 19.378], [5.452, 3.776, 19.343], [9.092, 4.924, 20.886], [0.3, 6.089, 22.643], [5.553, 4.675, 23.121], [5.549, 0.79, 24.608], [0.297, 7.332, 24.232], [9.032, 10.157, 20.777], [3.798, 7.333, 24.232], [0.937, 9.233, 13.691], [9.044, 8.477, 24.657], [3.715, 5.047, 19.031], [9.275, 3.671, 19.275], [2.045, 7.6, 20.978], [7.189, 6.734, 20.594], [0.298, 2.086, 24.226], [2.048, 6.033, 24.599], [3.802, 3.557, 22.834], [2.048, 0.786, 24.599], [0.296, 0.838, 22.643], [5.745, 0.842, 16.223], [7.26, 1.17, 20.516], [7.295, 7.333, 24.233], [4.106, 6.195, 16.331], [2.082, 3.581, 19.396], [2.048, 9.92, 23.127], [4.262, 0.196, 15.114], [3.738, 6.369, 20.541], [5.336, 7.62, 20.576], [9.074, 2.158, 20.773], [0.713, 7.656, 18.952], [0.34, 2.406, 18.989], [3.806, 0.838, 22.645], [2.048, 8.476, 24.655], [3.844, 1.093, 20.553], [5.741, 3.233, 17.302], [7.296, 0.839, 22.646], [0.3, 3.558, 22.832], [5.545, 8.48, 24.661], [2.052, 4.672, 23.121], [9.049, 6.035, 24.6], [5.551, 3.233, 24.647], [3.123, 9.073, 15.51], [0.665, 9.991, 19.147], [2.022, 6.174, 17.357], [2.832, 1.339, 16.355], [8.937, 10.321, 17.765], [3.534, 10.152, 19.118], [8.825, 6.058, 13.858], [8.95, 7.681, 15.165], [8.808, 4.594, 17.528], [0.9, 7.323, 15.705], [8.838, 7.28, 17.571], [1.955, 3.782, 17.297], [5.426, 7.074, 16.004], [2.082, 4.956, 21.023], [3.353, 7.774, 18.907], [7.356, 2.793, 19.118], [5.551, 7.375, 14.277], [9.396, 0.571, 16.302], [2.037, 2.12, 20.838], [0.162, 1.901, 15.949], [1.419, 8.872, 15.328], [6.612, 1.793, 17.324], [0.555, 9.89, 16.316], [1.75, 2.571, 16.118], [2.073, 8.893, 19.661]]}, "structure_after_r2SCAN": {"cell_angstrom": [10.5, 10.5, 30.0], "elements": "O O Si O O O O O O Si Si O Si Si Si O O O Si O O O Si O O O Si Si O O Si O O O Si O Si O O Si O O O O O Si O Si O Si Si O O Si Si Si O O O O O Si O O O O Si Si O O O O Hf O O Hf Hf O O Hf O O O Hf O O O O O O O O O Hf O O O Hf Hf O O Hf O Hf O O Hf O Hf O Hf O O O Hf O Hf Hf O O O O O Hf Hf O Hf Hf Hf Hf O O O O O O Hf O O O O Hf O O O O Ca O O O O Ca O O O O V O O O O V O O V V O V V", "tags": "0111101110000010111110111110000101101110001000100110001101101110110101012112212111112221121122221122211112222121211112222211211211111122112222221111111111111111111111111", "positions_angstrom": [[4.499, 5.243, 8.163], [1.753, 2.22, 9.867], [5.556, 3.897, 12.155], [5.66, 8.312, 17.282], [5.575, 9.962, 13.785], [5.368, 9.921, 7.993], [6.729, 4.802, 12.774], [7.71, 0.127, 11.518], [9.87, 9.091, 11.756], [0.792, 3.009, 8.814], [7.914, 2.068, 6.539], [8.447, 5.785, 8.673], [2.76, 0.124, 5.799], [0.438, 2.083, 6.029], [7.786, 6.702, 9.856], [2.792, 8.955, 5.386], [9.206, 3.972, 12.282], [8.103, 8.319, 9.999], [8.296, 5.29, 12.622], [8.355, 6.1, 11.215], [7.099, 5.594, 19.069], [0.823, 3.657, 5.644], [3.472, 8.095, 10.893], [5.842, 1.001, 9.98], [7.305, 8.355, 12.539], [7.873, 2.519, 10.516], [1.32, 1.684, 11.345], [3.788, 9.513, 8.187], [1.086, 4.467, 8.095], [6.609, 2.054, 5.534], [2.963, 7.455, 6.216], [6.184, 6.61, 9.683], [4.731, 3.863, 5.909], [5.994, 2.309, 12.206], [4.857, 5.685, 9.69], [4.02, 1.155, 5.381], [3.106, 2.947, 13.486], [1.963, 8.126, 11.531], [4.626, 8.243, 12.049], [8.201, 5.135, 7.216], [9.337, 1.757, 5.786], [6.716, 5.608, 6.647], [1.641, 0.141, 11.696], [8.079, 3.522, 7.244], [2.84, 0.066, 7.418], [6.01, 0.874, 8.409], [5.138, 4.394, 10.651], [5.057, 2.26, 6.067], [9.622, 5.495, 6.446], [9.319, 2.983, 11.031], [6.855, 1.446, 11.139], [3.342, 8.028, 7.694], [1.396, 0.926, 5.339], [5.08, 5.308, 6.634], [0.945, 9.237, 12.126], [8.082, 5.82, 17.739], [7.493, 1.018, 7.73], [3.758, 1.532, 13.84], [4.233, 4.027, 13.092], [1.676, 6.366, 6.233], [3.659, 6.61, 10.268], [5.795, 8.517, 13.141], [10.009, 3.483, 9.669], [4.261, 6.503, 5.836], [3.577, 9.312, 9.807], [7.117, 6.114, 16.436], [0.707, 5.04, 6.583], [8.267, 9.101, 11.433], [0.707, 1.94, 7.611], [2.032, 2.732, 12.324], [5.08, 1.998, 7.68], [10.217, 1.736, 11.535], [9.226, 4.57, 23.344], [5.728, 10.134, 21.168], [2.263, 3.464, 14.796], [3.974, 1.984, 24.45], [7.474, 1.984, 24.452], [8.273, 1.763, 16.764], [5.723, 5.933, 24.824], [5.546, 8.95, 19.3], [2.272, 10.004, 21.287], [5.725, 4.977, 21.18], [9.341, 7.328, 20.851], [9.513, 8.646, 19.248], [0.47, 8.707, 23.068], [9.227, 3.128, 24.874], [3.974, 8.706, 23.065], [8.948, 10.054, 15.27], [5.738, 2.212, 21.059], [3.978, 5.984, 22.866], [6.56, 0.381, 18.883], [0.661, 4.875, 19.286], [7.468, 8.705, 23.066], [9.219, 9.819, 23.351], [7.472, 5.986, 22.866], [9.22, 0.684, 24.824], [3.998, 2.41, 19.309], [0.511, 6.185, 20.774], [5.722, 9.823, 23.354], [7.479, 3.456, 23.058], [2.223, 3.126, 24.867], [0.428, 0.907, 20.735], [7.47, 8.342, 19.593], [5.625, 3.649, 19.55], [9.231, 4.834, 21.092], [0.474, 5.987, 22.864], [5.727, 4.572, 23.343], [5.723, 0.688, 24.83], [0.471, 7.23, 24.454], [9.191, 10.065, 20.968], [3.973, 7.23, 24.454], [0.958, 9.082, 13.762], [9.218, 8.374, 24.878], [3.892, 4.937, 19.237], [9.432, 3.567, 19.478], [2.229, 7.5, 21.213], [7.381, 6.608, 20.806], [0.472, 1.983, 24.448], [2.222, 5.931, 24.82], [3.976, 3.455, 23.056], [2.222, 0.684, 24.821], [0.47, 0.736, 22.865], [5.848, 0.716, 16.387], [7.437, 1.062, 20.733], [7.469, 7.23, 24.455], [4.278, 6.158, 16.425], [2.248, 3.47, 19.592], [2.222, 9.818, 23.349], [4.395, 0.257, 15.129], [3.93, 6.249, 20.756], [5.522, 7.503, 20.804], [9.252, 2.068, 21.002], [0.91, 7.538, 19.184], [0.501, 2.292, 19.198], [3.98, 0.736, 22.867], [2.222, 8.373, 24.877], [4.017, 0.99, 20.778], [5.915, 3.108, 17.521], [7.47, 0.736, 22.868], [0.474, 3.456, 23.054], [5.719, 8.377, 24.883], [2.226, 4.57, 23.343], [9.223, 5.933, 24.822], [5.725, 3.13, 24.869], [3.291, 9.098, 15.462], [0.852, 9.873, 19.379], [2.24, 6.106, 17.551], [2.964, 1.339, 16.398], [9.184, 10.172, 17.924], [3.712, 10.025, 19.364], [8.838, 6.093, 13.856], [9.136, 7.54, 15.314], [8.947, 4.482, 17.722], [1.123, 7.292, 15.878], [9.026, 7.158, 17.789], [2.111, 3.708, 17.481], [5.608, 7.037, 16.135], [2.26, 4.848, 21.233], [3.536, 7.647, 19.134], [7.525, 2.673, 19.342], [5.728, 7.484, 14.434], [9.581, 0.454, 16.46], [2.202, 2.018, 21.046], [0.28, 1.864, 16.138], [1.588, 8.827, 15.38], [6.738, 1.634, 17.508], [0.782, 9.885, 16.381], [1.862, 2.563, 16.237], [2.258, 8.786, 19.904]]}, "run_times": ["melt and quench of 2 cells with the learned potential PET-MAD, 64 runs (169 atoms): 3,159 to 12,857 s each on 4 vCPUs (AMD EPYC, Intel Xeon).", "r²SCAN relaxation, 128 runs (169 atoms): 112 to 1,063 s each on 16 vCPUs (AMD EPYC, Intel Xeon).", "HSE06 single point, 4 runs (169 atoms): 953 to 1,256 s each on 16 vCPUs (AMD EPYC, Intel Xeon)."]}